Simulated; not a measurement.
{"formula": "Y2Pt3InAl4", "space_group": "P-4m2", "property": "optical response and colour of a metal", "method": {"name": "r²SCAN", "program": "dft", "known_error": "In our tests on 21 metals, its reflectance near 633 nm missed the measured one by 4 percentage points in the median, but by 19 to 28 in copper, TiN and AuAl₂, and in an earlier test by 38 in VN."}, "notes": ["The spectrum is that of independent particles, without local fields or spin–orbit coupling. The free electrons' damping isn't calculated, but taken as 0.1 eV. The transitions between bands are smeared by 0.1 eV, and their lifetimes, which would smooth peaks and dips, are left out.", "A reflectance is a flat surface's at normal incidence, and the colour is that of its mirror reflection in daylight. They and ε are means over polarisations. The film is free-standing and has that mean ε, and the sunlight is AM1.5G. The sphere is far smaller than the wavelength, and a value for a range is a mean over photon energy.", "The lowest plasmon is taken as the first energy at which ε₁ rises through zero with an ε₂ under 2, or under 5 if that zero is sharp. The strongest peak of energy loss can lie far higher. Over 8 eV ε₁ often grazes zero, so the plasmon can be many eV wide, and another zero could have counted. Its energy hasn't been tested against measurement."], "values": {"unscreened_plasma_energy_of_free_electrons_eV": 4.79, "least_unscreened_plasma_energy_over_polarisations_eV": 2.92, "polarisation_of_plasmon_and_onset": "across c", "lowest_plasmon_eV": 15.01, "interband_onset_eV": null, "reflectance_percent": {"450 nm": 46, "550 nm": 47, "633 nm": 63, "650 nm": 65}, "permittivity_at_633_nm": {"ε1": -8.6, "ε2": 13}, "interband_ε2": {"0.5 eV": 76, "0.75 eV": 41, "1 eV": 27, "1.25 eV": 19, "1.5 eV": 19, "2 eV": 11, "3 eV": 8.8, "5 eV": 7.8}, "plasmonic_quality_−ε1/ε2_at_633_nm": 0.68, "colour_CIELAB": {"L*": 77, "a*": 7, "b*": 6, "C*": 9}, "sunlight_absorbed_by_an_opaque_piece_percent": 38, "daylight_through_a_10_nm_film_percent": 37, "width_of_hyperbolic_range_eV": 0.0, "absorption_of_a_small_sphere_in_water_um2_per_um3": {"400 to 700 nm": 24, "700 to 1350 nm": 5.6}, "mean_interband_ε2_from_800_to_2500_nm": 33}, "structure": {"cell": {"a": 4.208, "c": 10.784}, "sites": [["Y", "2g", 0, 0.5, 0.261], ["Pt", "1a", 0, 0, 0], ["Pt", "2g", 0, 0.5, 0.6281], ["In", "1b", 0.5, 0.5, 0], ["Al", "1c", 0.5, 0.5, 0.5], ["Al", "1d", 0, 0, 0.5], ["Al", "2g", 0, 0.5, 0.8512]], "relaxed_in": "r²SCAN", "starting_structure": "a calculated one from the Alexandria database"}, "ground_state": {"method": "r²SCAN", "program": "dft", "energy_above_hull_meV_per_atom": 73, "magnetic_order": "none"}, "notes_on_the_results": {"notes": ["The free electrons' plasma energy is 4.79 eV (5.5 across c and 2.9 along c). The plasmon is given for light polarised across c, where the crystal conducts best. That polarisation's ε₁ first rises through zero at 3.12 eV, but with an ε₂ of 7.8 that is too damped to count as a plasmon. The lowest zero that is sharp, or has little loss, is the plasmon at 15.01 eV.", "Up to 8 eV, the mean ε₂ of the transitions between bands has a local peak of 12 at 4.1 eV. For light polarised across c, the ε₂ of the transitions between bands is already over 1 at 0.3 eV, the lowest energy that is looked at, so no onset is given. A clear window, in which it stays under 1 just above the plasmon, is looked for only where the plasmon lies under 5 eV.", "At 633 nm, depending on the polarisation, it reflects 62% across c and 66% along c, a contrast of 3 points by the unrounded values.", "The absorption of a small sphere of it in water has no strong, clear peak between 0.5 and 5 eV, but rises to 63 μm² per μm³ by 5 eV. The sphere's plasmon needs ε₁ near −3.5 and a small ε₂.", "From 2.60 eV to 3.11 eV, ε₁ is negative for one polarisation and positive for another, and that is the widest of several such stretches. But to count as hyperbolic it has to be larger in size than ε₂ in both, and no such range is 0.05 eV wide. Within that stretch it comes nearest at 3.00 eV, where ε is −0.62 + 7.9i across c and 0.82 + 11i along c."]}, "run_times": {"this_property": ["r²SCAN single point with independent-particle optics (10 atoms, 300 k-points, 75-point k-mesh for the optics, 135 bands, k·p interpolation between the k-points): 77 s on 4 vCPUs (AMD EPYC)."]}}